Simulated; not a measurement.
{"property": "hyperfine couplings of a paramagnetic defect, as ESR and ENDOR would see them", "host": "Hf₀.₅Zr₀.₅O₂ in hafnia's polar orthorhombic form, with Hf and Zr in alternate (001) planes", "formula": "HfZrO4", "defect": "Al on a site of Hf next to La on a site of Zr", "symbol": "Al_Hf–La_Zr", "charge": -1, "spin_S": "1/2", "method": "Every coupling is calculated by DFT, and not measured, in the plane-wave PAW program VASP 6.6.1 (a patched build), with the tensors as in Szász, Hornos, Marsman and Gali (Phys. Rev. B 88, 075202). Each is under its method's name: the screened hybrid HSE06; DD-PBE0, an unscreened hybrid with a share of 1/ε∞ = 0.205 of exact exchange (with ε∞ from r²SCAN in our DFT code); the meta-GGA r²SCAN; or the GGA PBEsol. With less exact exchange a trapped carrier tends to spread further. The cell has 144 sites, on r²SCAN's lattice from our DFT code, with the Γ point alone, a cutoff of 400 eV and the PAW files Al_GW, Hf_sv, La_GW, O and Zr_sv_GW. The starting structure and the spin came from an earlier search over sites, shapes and spins, in r²SCAN and HSE06 in our DFT code. HSE06 relaxed it at that spin, aiming at forces under 0.05 eV/Å. Each method was then made self-consistent at that one structure and spin, from HSE06's orbitals. The contact term includes VASP's perturbative term for the core's polarisation at O, which VASP finds with a GGA's potential in every method. It leaves out the frozen core's polarisation at Al, Hf, La and Zr. No quadrupole coupling is given for La and Hf, as the field gradient there depends too much on the PAW file or on spin–orbit coupling. The calculation is scalar-relativistic, with no spin–orbit coupling, and so has no g shift and no orbital term. It has no vibrations either. Nuclear spins, moments and abundances are from EasySpin's table, after Stone (IAEA INDC(NDS)-0658 and 0650).", "lab_check": "For nuclei other than transition-metal guests' own, the method passed its check against 73 measured couplings of 45 centres: HSE06's median error in a coupling's size was 7%, with 65 within 30%. DD-PBE0's was 7%, r²SCAN's 10% and PBEsol's 19%. HSE06's median error in 16 measured quadrupole couplings' sizes was 8%, and 58 of 71 centres had the point group of their source's model. Signs weren't checked, and many of the measured values were read from abstracts or from others' tables. Another 8 measured centres have no finished calculation.", "known_error": "In tests in HSE06 on a few centres, the largest coupling of the atom with the most spin changed by up to 7% in a cell twice as large (5 centres, in SiC, AlN, Si₃N₄ and HfO₂), by up to 3% with a higher cutoff and finer grids (9 centres), and by under 1% when relaxed further (10). In the first two of those tests, weaker couplings changed by up to 11% and 6%. All of those were at the Γ point. For five more centres in smaller cells of InGaZnO₄, In₂O₃ and ZnO, three of them at a mean-value point, the higher cutoff and finer grids changed none by over 4%. In narrower gaps the spin reaches further, and the errors are larger: for Se⁺ in Si, in PBEsol, 512 sites on a mesh changed the nearest Si's coupling by about 20%, and a weaker one by over a factor of two. Each PAW file was tested on a few small radicals or free ions, against all-electron X2C in PySCF in the same functional, with the coupling's operator by our own code. Each isotope below has VASP's error in a for the worst test with s-like spin, and for the worst with pure p or d spin, whose a comes from polarisation alone, where there was such a test. Those errors are percentages of the all-electron HSE06 value, and a positive one lies on the side away from zero. With p or d spin, much of r²SCAN's and PBEsol's difference from HSE06 in a is this error in the core's treatment, so b and the atoms' spins compare the functionals more fairly. The field gradients weren't tested in that way. Quadrupole couplings of B, Zn, Ga, Ge and In may be somewhat off. Searching 61 defects again, with three times the random moves, found a lower state at 7 of their 183 stable charges (4%).", "definitions": "Couplings are for H = S·A·I, with the state's whole spin S, and include the sign of the isotope's magnetic moment. The isotropic part a is the contact term. The axial part b is half of the dipolar principal value of largest size, so an axial tensor has a + 2b along its axis and a − b across it. At g = 2, 28.0 MHz splits a line by 1 mT. Vzz is the electric field gradient's principal value of largest size, and η is |Vxx − Vyy|/|Vzz|. In the methods other than HSE06, b and Vzz are from the principal values whose axes lie nearest to HSE06's. An atom's spin is the net spin, in electrons, of all the space that is nearer to it than to any other atom, so a vacancy's is shared among its neighbours. The parts by angular momentum are those within its PAW sphere, which misses much of a diffuse orbital and can take in some of a neighbour's. Places are in Å from the defect's middle. They and the axes are in the Cartesian frame of the primitive cell below. A small v is a vacancy.", "notes": ["In the search this charge was never the lowest, at any Fermi level in the gap, so it would be seen only out of equilibrium, as after light or irradiation.", "The quadrupole coupling of Al may be somewhat too small, through its PAW file.", "A small a of Zr is rough, and wasn't used in finding the point group. The couplings were calculated with VASP's fine grid doubled. "], "structure_in_HSE06": {"in_words": "One Al lies 0.36 Å from a 7-fold site of Hf, with 5 O at 1.84 to 1.98 Å. One La lies on a 7-fold site of Zr, with 8 O at 2.32 to 2.75 Å. Those two atoms are 3.70 Å apart. Of the host's other atoms, these have drawn together: O–Zr from 3.23 to 2.61 Å.", "atoms_as_element_x_y_z_spin": ["Al -0.08 -1.29 -1.32 -0.01", "La 0.08 1.29 1.32 0.01", "O -0.66 0.36 -1.87 0.01", "O 0.98 -0.69 0.11 0.49", "O -1.10 -2.20 -0.04 0.00", "O 1.16 -2.33 -2.32 0.00", "O -1.40 -2.18 -2.49 0.00", "O 1.38 2.64 2.68 0.00", "O -1.97 0.43 0.55 0.00", "O -0.74 0.44 3.38 0.00", "O 1.60 2.65 -0.01 0.00", "O -1.20 2.93 0.01 0.00", "O -1.36 2.89 2.67 0.00", "O 1.59 -2.71 0.23 0.46", "O 1.95 0.22 -2.32 0.00", "O 1.84 -0.04 2.95 0.00"]}, "spin_on_all_atoms_by_element": {"HSE06": {"Al": -0.01, "Hf": 0.0, "La": 0.01, "O": 1.02, "Zr": -0.02}, "DD-PBE0": {"Al": -0.01, "Hf": 0.0, "La": 0.01, "O": 1.02, "Zr": -0.02}, "r²SCAN": {"Al": -0.01, "Hf": 0.0, "La": 0.01, "O": 1.02, "Zr": -0.02}, "PBEsol": {"Al": 0.0, "Hf": 0.0, "La": 0.01, "O": 1.0, "Zr": -0.01}}, "isotopes": {"¹³⁹La": {"I": "7/2", "γ/2π_MHz/T": 6.061, "Q_barn": 0.2, "natural_abundance_percent": 99.91, "tests_on_radicals": {"with pure d spin": "none", "with s-like spin": {"all_electron_a_in_HSE06_MHz": 2920, "VASP's_error_percent": {"HSE06": -8, "r²SCAN": -11, "PBEsol": -17}}, "VASP's_error_in_b_in_HSE06_percent": -2}}, "²⁷Al": {"I": "5/2", "γ/2π_MHz/T": 11.103, "Q_barn": 0.1466, "natural_abundance_percent": 100.0, "tests_on_radicals": {"with s-like spin": {"all_electron_a_in_HSE06_MHz": 640, "VASP's_error_percent": {"HSE06": -1, "r²SCAN": -5, "PBEsol": 0}}, "with pure p spin": {"all_electron_a_in_HSE06_MHz": -118, "VASP's_error_percent": {"HSE06": 4, "r²SCAN": 11, "PBEsol": -4}}, "VASP's_error_in_b_in_HSE06_percent": 0}}, "¹⁷O": {"I": "5/2", "γ/2π_MHz/T": -5.774, "Q_barn": -0.0256, "natural_abundance_percent": 0.038, "tests_on_radicals": {"with s-like spin": {"all_electron_a_in_HSE06_MHz": -275, "VASP's_error_percent": {"HSE06": 3, "r²SCAN": 15, "PBEsol": 6}}, "with pure p spin": {"all_electron_a_in_HSE06_MHz": -58.8, "VASP's_error_percent": {"HSE06": 5, "r²SCAN": 69, "PBEsol": 19}}, "VASP's_error_in_b_in_HSE06_percent": 2}}, "⁹¹Zr": {"I": "5/2", "γ/2π_MHz/T": -3.975, "Q_barn": -0.176, "natural_abundance_percent": 11.22, "tests_on_radicals": {"with pure d spin": {"all_electron_a_in_HSE06_MHz": 241, "VASP's_error_percent": {"HSE06": 16, "r²SCAN": 58}}, "with s-like spin": {"all_electron_a_in_HSE06_MHz": -255, "VASP's_error_percent": {"HSE06": -12, "r²SCAN": -9, "PBEsol": -10}}, "VASP's_error_in_b_in_HSE06_percent": 0}}, "¹⁷⁷Hf": {"I": "7/2", "γ/2π_MHz/T": 1.728, "Q_barn": 3.37, "natural_abundance_percent": 18.6, "tests_on_radicals": {"with pure d spin": "none", "with s-like spin": {"all_electron_a_in_HSE06_MHz": 511, "VASP's_error_percent": {"HSE06": 10, "r²SCAN": 10, "PBEsol": 12}}, "VASP's_error_in_b_in_HSE06_percent": -7}}}, "about_the_shells": "No symmetry was imposed on the runs. The approximate point group has those of the crystal's operations that keep the nearby atoms within 0.07 Å (0.2 Å in a flexible network, if its bonds match), and the main spins and their couplings within 15%, in HSE06 or on a mesh if one was run. Spins and tensors are averaged over it, since the supercell and its k-point often have less symmetry than the defect. Where they split like nuclei by more than that, the group found is too low. A shell is the nuclei of one element that lie about as far from the defect's middle and whose principal values match within about 5% of the largest, by symmetry or by chance. Its values are their mean, and its place, neighbours and axis are those of one of them. Only the defect's own atoms, those with the most spin and the most strongly coupled are given, and none that lies nearly as close to the defect's image in the next cell. The values are for one frozen structure, whose spin can be gathered on fewer atoms than ESR finds. A real centre that hops or tunnels between like distortions shows their average, and one on another of the host's sites may differ.", "approximate_point_group": "C1", "shells": [{"nucleus": "¹³⁹La", "count": 1, "role": "the defect's own", "place_Å": "0.08 1.29 1.32", "from_the_nearest_atom_with_the_most_spin_Å": 2.5, "neighbours": "8 O at 2.32 to 2.75 Å", "spin_on_each_atom": {"HSE06": 0.012, "DD-PBE0": 0.012, "r²SCAN": 0.013, "PBEsol": 0.015}, "spin_in_its_sphere_in_HSE06": {"s": 0.001, "p": 0.007, "d": 0.002, "f": 0.002}, "isotropic_a_MHz": {"HSE06": 41.6, "DD-PBE0": 40.5, "r²SCAN": 47.1, "PBEsol": 29.1}, "axial_b_MHz": {"HSE06": 18.0, "DD-PBE0": 18.2, "r²SCAN": 19.1, "PBEsol": 19.8}, "principal_values_in_HSE06_MHz": [77.5, 23.8, 23.4], "axis_of_b_in_HSE06": "-0.33 0.66 0.67"}, {"nucleus": "²⁷Al", "count": 1, "role": "the defect's own", "place_Å": "-0.08 -1.29 -1.32", "from_the_nearest_atom_with_the_most_spin_Å": 1.87, "neighbours": "5 O at 1.84 to 1.98 Å", "spin_on_each_atom": {"HSE06": -0.005, "DD-PBE0": -0.005, "r²SCAN": -0.005, "PBEsol": -0.003}, "spin_in_its_sphere_in_HSE06": {"s": -0.001, "p": -0.002, "d": -0.001}, "isotropic_a_MHz": {"HSE06": -10.4, "DD-PBE0": -9.85, "r²SCAN": -9.9, "PBEsol": -8.82}, "axial_b_MHz": {"HSE06": 1.0, "DD-PBE0": 1.02, "r²SCAN": 0.96, "PBEsol": 1.01}, "principal_values_in_HSE06_MHz": [-11.6, -11.1, -8.36], "axis_of_b_in_HSE06": "0.62 0.00 0.79", "quadrupole_coupling_eQVzz/h_MHz": {"HSE06": 3.22, "DD-PBE0": 3.21, "r²SCAN": 3.09, "PBEsol": 3.17}, "η_in_HSE06": 0.46}, {"nucleus": "¹⁷O", "count": 1, "place_Å": "1.59 -2.71 0.23", "from_the_nearest_atom_with_the_most_spin_Å": 2.11, "neighbours": "1 Hf at 2.11 Å, 1 O at 2.11 Å and 2 Zr at 2.14 to 2.18 Å", "spin_on_each_atom": {"HSE06": 0.462, "DD-PBE0": 0.458, "r²SCAN": 0.446, "PBEsol": 0.417}, "spin_in_its_sphere_in_HSE06": {"s": 0.012, "p": 0.402}, "isotropic_a_MHz": {"HSE06": -74.3, "DD-PBE0": -68.9, "r²SCAN": -92.2, "PBEsol": -48.5}, "core's_part_of_a_in_HSE06_MHz": 65.8, "axial_b_MHz": {"HSE06": -76.6, "DD-PBE0": -75.9, "r²SCAN": -73.8, "PBEsol": -66.9}, "principal_values_in_HSE06_MHz": [-228, 2.84, 1.77], "axis_of_b_in_HSE06": "-0.40 0.87 -0.28", "quadrupole_coupling_eQVzz/h_MHz": {"HSE06": -6.54, "DD-PBE0": -6.45, "r²SCAN": -6.1, "PBEsol": -5.45}, "η_in_HSE06": 0.27}, {"nucleus": "¹⁷O", "count": 1, "role": "the one with the most spin in HSE06", "place_Å": "0.98 -0.69 0.11", "neighbours": "1 Al at 1.87 Å, 1 O at 2.11 Å, 1 Zr at 2.14 Å and 1 La at 2.50 Å", "spin_on_each_atom": {"HSE06": 0.491, "DD-PBE0": 0.483, "r²SCAN": 0.466, "PBEsol": 0.432}, "spin_in_its_sphere_in_HSE06": {"s": 0.011, "p": 0.418}, "isotropic_a_MHz": {"HSE06": -59.3, "DD-PBE0": -54.6, "r²SCAN": -79.9, "PBEsol": -38.2}, "core's_part_of_a_in_HSE06_MHz": 68.1, "axial_b_MHz": {"HSE06": -79.0, "DD-PBE0": -77.7, "r²SCAN": -75.1, "PBEsol": -67.1}, "principal_values_in_HSE06_MHz": [-217, 20.7, 18.8], "axis_of_b_in_HSE06": "-0.17 0.98 -0.08", "quadrupole_coupling_eQVzz/h_MHz": {"HSE06": -7.61, "DD-PBE0": -7.43, "r²SCAN": -6.93, "PBEsol": -6.07}, "η_in_HSE06": 0.59}, {"nucleus": "¹⁷O", "count": 1, "place_Å": "3.41 -4.54 0.55", "from_the_nearest_atom_with_the_most_spin_Å": 4.57, "neighbours": "2 Zr at 2.04 to 2.17 Å and 1 Hf at 2.13 Å", "spin_on_each_atom": {"HSE06": 0.03, "DD-PBE0": 0.033, "r²SCAN": 0.042, "PBEsol": 0.052}, "spin_in_its_sphere_in_HSE06": {"s": 0.001, "p": 0.027}, "isotropic_a_MHz": {"HSE06": -6.21, "DD-PBE0": -5.96, "r²SCAN": -8.43, "PBEsol": -4.71}, "core's_part_of_a_in_HSE06_MHz": 4.48, "axial_b_MHz": {"HSE06": -5.44, "DD-PBE0": -5.74, "r²SCAN": -7.1, "PBEsol": -8.22}, "principal_values_in_HSE06_MHz": [-17.1, -0.85, -0.69], "axis_of_b_in_HSE06": "0.72 -0.68 -0.14", "quadrupole_coupling_eQVzz/h_MHz": {"HSE06": 1.42, "DD-PBE0": 1.33, "r²SCAN": 1.08, "PBEsol": 0.78}, "η_in_HSE06": 0.72}, {"nucleus": "⁹¹Zr", "count": 1, "place_Å": "2.63 -1.21 1.35", "from_the_nearest_atom_with_the_most_spin_Å": 2.14, "neighbours": "7 O at 2.06 to 2.28 Å", "spin_on_each_atom": {"HSE06": -0.019, "DD-PBE0": -0.018, "r²SCAN": -0.017, "PBEsol": -0.013}, "spin_in_its_sphere_in_HSE06": {"s": -0.003, "p": -0.001, "d": -0.014}, "isotropic_a_MHz": {"HSE06": 14.4, "DD-PBE0": 12.5, "r²SCAN": 11.6, "PBEsol": 9.4}, "axial_b_MHz": {"HSE06": -0.36, "DD-PBE0": -0.34, "r²SCAN": -0.32, "PBEsol": -0.4}, "principal_values_in_HSE06_MHz": [14.8, 14.6, 13.7], "axis_of_b_in_HSE06": "0.94 -0.09 -0.32", "quadrupole_coupling_eQVzz/h_MHz": {"HSE06": 30.2, "DD-PBE0": 30.2, "r²SCAN": 30.0, "PBEsol": 30.0}, "η_in_HSE06": 0.38}, {"nucleus": "¹⁷O", "count": 1, "place_Å": "0.75 -5.23 0.62", "from_the_nearest_atom_with_the_most_spin_Å": 4.57, "neighbours": "2 Zr at 2.05 to 2.16 Å and 1 Hf at 2.12 Å", "spin_on_each_atom": {"HSE06": 0.015, "DD-PBE0": 0.015, "r²SCAN": 0.019, "PBEsol": 0.024}, "spin_in_its_sphere_in_HSE06": {"p": 0.013}, "isotropic_a_MHz": {"HSE06": -2.38, "DD-PBE0": -2.23, "r²SCAN": -3.21, "PBEsol": -1.49}, "core's_part_of_a_in_HSE06_MHz": 2.17, "axial_b_MHz": {"HSE06": -2.8, "DD-PBE0": -2.94, "r²SCAN": -3.48, "PBEsol": -3.96}, "principal_values_in_HSE06_MHz": [-7.99, 0.47, 0.38], "axis_of_b_in_HSE06": "0.52 0.82 -0.24", "quadrupole_coupling_eQVzz/h_MHz": {"HSE06": 1.7, "DD-PBE0": 1.64, "r²SCAN": 1.5, "PBEsol": 1.32}, "η_in_HSE06": 0.64}, {"nucleus": "¹⁷⁷Hf", "count": 1, "place_Å": "2.88 -3.51 -1.23", "from_the_nearest_atom_with_the_most_spin_Å": 3.65, "neighbours": "7 O at 2.02 to 2.35 Å", "spin_on_each_atom": {"HSE06": -0.001, "DD-PBE0": -0.001, "r²SCAN": -0.002, "PBEsol": 0.0}, "spin_in_its_sphere_in_HSE06": {"d": -0.002}, "isotropic_a_MHz": {"HSE06": -5.56, "DD-PBE0": -5.39, "r²SCAN": -7.3, "PBEsol": -6.38}, "axial_b_MHz": {"HSE06": 1.15, "DD-PBE0": 1.15, "r²SCAN": 1.07, "PBEsol": 1.09}, "principal_values_in_HSE06_MHz": [-6.94, -6.48, -3.27], "axis_of_b_in_HSE06": "0.71 0.14 -0.69"}], "agreement_between_methods": {"about": "Each is against HSE06. The overlap is 1 − Σ|s − s′|/Σ(|s| + |s′|) over all atoms, and is 1 where their spins are the same. The counts and the mean are over the shells above that have a principal value of 5 MHz or more in HSE06, and the mean is of the changes' sizes, in the principal value whose axis lies nearest to that of HSE06's largest. DD-PBE0 has nearly HSE06's share of exact exchange in this host, so their agreement is little test.", "DD-PBE0": {"overlap_of_the_atoms'_spins": 0.99, "shells_with_the_same_sign_of_a": "8 of 8", "same_strongest_shell": true, "mean_change_in_the_largest_principal_value_percent": 4}, "r²SCAN": {"overlap_of_the_atoms'_spins": 0.96, "shells_with_the_same_sign_of_a": "8 of 8", "same_strongest_shell": true, "mean_change_in_the_largest_principal_value_percent": 16}, "PBEsol": {"overlap_of_the_atoms'_spins": 0.9, "shells_with_the_same_sign_of_a": "8 of 8", "same_strongest_shell": true, "mean_change_in_the_largest_principal_value_percent": 19}}, "host_crystal": {"space_group": "Pc", "primitive_cell_Å": ["0.0000 5.0511 0.0000", "-0.0077 0.0000 5.0781", "5.2654 0.0000 -0.0080"], "supercell_matrix": [[-2, 1, -1], [1, -2, -1], [-1, -2, 1]], "nearest_image_Å": 12.5}, "run_times": ["a rough start in PBEsol or PBEsol+U, an HSE06 relaxation, and the couplings in HSE06 and then in the three other methods, in VASP (144 atoms): 15,213 s on 16 vCPUs (AMD EPYC)."]}